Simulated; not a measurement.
{"formula": "DyAg(C2O4)(SO4)·H2O", "space_group": "C2/m", "property": "band gap", "method": {"name": "HSE06, without phonons or spin–orbit coupling", "program": "our DFT code"}, "notes": ["Real 4f levels can lie within the gap, and absorb light below it.", "Coordinates of k are in the reciprocal axes of the conventional cell.", "The remaining notes are on the crystal's structure and ground state.", "Dy is calculated as trivalent, with its 4f electrons held in the core, so their moment and levels are left out. Its PAW file is pslibrary's, regenerated with an added f projector that was set by agreement with VASP."], "values": {"band_gap_eV": 4.62, "gap_type": "indirect", "valence_top_at": "Γ", "conduction_bottom_at": "zone-boundary point k = (0.5, 0.5, −0.5)", "least_direct_gap_eV": 4.66, "least_direct_gap_at": "zone-boundary point k = (0.5, 0.5, −0.5)"}, "structure": {"cell": {"a": 13.518, "b": 6.853, "c": 8.991, "beta": 116.37}, "sites": [["Ag", "4i", 0.0822, 0, 0.1675], ["Dy", "4i", 0.2443, 0, 0.7626], ["H", "4i", 0.3036, 0, 0.4815], ["H", "4i", 0.4169, 0, 0.642], ["C", "4g", 0, 0.3899, 0], ["C", "4i", 0.018, 0, 0.4303], ["S", "4i", 0.3286, 0, 0.2034], ["O", "4i", 0.0564, 0, 0.7162], ["O", "4i", 0.1199, 0, 0.4726], ["O", "4i", 0.2564, 0, 0.0222], ["O", "4i", 0.3366, 0, 0.6014], ["O", "4i", 0.4447, 0, 0.2394], ["O", "8j", 0.0901, 0.3081, 0.0889], ["O", "8j", 0.1985, 0.3267, 0.7216]], "relaxed_in": "r²SCAN+rVV10", "starting_structure": "a calculated one from the Materials Project"}, "ground_state": {"method": "r²SCAN+rVV10", "program": "our DFT code", "energy_above_hull_meV_per_atom": 53, "band_gap_eV": 3.24, "magnetic_order_without_4f_moments": "none"}, "notes_on_the_results": {"on_the_method": {"known_error": "In our tests on crystals other than halides to which it gave 4 to 6 eV, HSE06 missed 14 measured band gaps by 0.4 eV on average, nearly always too narrow, and 28 edges of absorption by as much, either way."}}, "run_times": {"this_property": ["Our DFT code, HSE06 single point with band energies (32 atoms, 16 k-points, bands at 4 k-points): 2.1 min on 16 vCPUs (AMD EPYC)."]}}